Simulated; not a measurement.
{"material": "amorphous SiO₂/largely crystalline HfO₂ with an oxide layer of 75% Li and 25% Ca", "family": "dipole layers between amorphous silica and largely crystalline hafnia", "design": {"dopant": "Li", "codopant": "Ca", "share": 25}, "added_cations_1e14_per_cm2": {"Ca": 1.81, "Li": 5.44}, "method": "Learned potentials made this structure. NEP89 quenched the two films, and PET-MAD relaxed them, and then, with every mass set to 25 u, melted the middle of the stack at 5000 K, held it at 3200 K for 4.5 ps, cooled it to 1400 K in 9 ps and then to 100 K, and relaxed it. r²SCAN at 500 eV (PAW, Γ point, dipole correction) then relaxed it for up to 12 steps, towards 0.12 eV/Å. Atoms tagged 0 stayed where the potentials put them, and those tagged 2 moved as one body. The undoped stacks' and crystalline oxides' values were calculated beforehand in the DFT code, with the same PAW files. A threshold shift is the vacuum step of a blank, which is the same stack with a layer of HfO₂, less this stack's.", "check_against_measurements": "This method missed its check: for six elements, differences between mean shifts were 0.32 V off, where 0.25 was allowed and predicting no change gives 0.44. That supports a large change's direction, and not its size. The other quantities are unchecked. No measured shift was compared for Ca. No measured shift was compared for Li.", "limits": "There is no silicon channel, gate metal or fixed charge, and the layer was put at the interface by hand. The potentials have no explicit long-range electrostatics. PET-MAD's energies favour large dipoles more than r²SCAN's do, so it probably exaggerates differences between layers. The slab's free faces can set its gap. The melt's height is fixed by an assumed volume for each oxide, which the added thickness mostly repeats.", "note": "This is one small glass. Its step scatters from glass to glass by 0.6 to 1.2 V, depending on the layer, so only the mean of many is a prediction. A state's shares are as the DFT code divides it among the atoms, and another division would give other shares.", "zero_of_the_shifts": "The blank only adds HfO₂ to HfO₂, which should shift nothing, yet its vacuum step lies 0.26 ± 0.05 V from that of the stack with no layer, for an unknown cause. So the zero of these shifts is unsure by about that much, and those from the blank were mostly more negative than the measured ones.", "threshold_shift_of_all_cells_V": {"mean": -0.872, "standard_error": 0.086, "cells": 127, "mean_from_the_stack_with_no_layer": -0.613}, "r2SCAN": {"vacuum_step_hafnia_less_silica_eV": 1.654, "slab_gap_eV": 2.477, "highest_filled_state_shares": {"O": 0.95, "Si": 0.0, "Hf": 0.04, "Li": 0.0, "Ca": 0.0}, "lowest_empty_state_shares": {"O": 0.69, "Si": 0.28, "Hf": 0.0, "Li": 0.03, "Ca": 0.0}, "threshold_shift_V": -3.515, "largest_force_left_eV_per_angstrom": 0.099, "dopants": {"Ca": {"effective_coordination_number": 5.07, "oxygen_bond_angstrom": 2.381, "share_of_its_oxygens_on_Si": 0.2, "share_of_its_oxygens_on_Hf": 0.9}, "Li": {"effective_coordination_number": 3.26, "oxygen_bond_angstrom": 1.996, "share_of_its_oxygens_on_Si": 0.53, "share_of_its_oxygens_on_Hf": 0.58}}, "Si_O_Si_bridges": 44, "oxygens_on_one_Si": 8, "O_O_bonds": 0}, "structure_from_the_learned_potentials": {"cell_angstrom": [10.5, 10.5, 28.0], "elements": "O O O O Si O Si O O O O O Si O O Si Si Si O Si Si O O O Si O Si O O Si O O O Si O O O O O Si Si O O Si O O O O O Si Si O O O O O O Si Si O Si O O O Si Si O O Si O O Si O Hf Hf O O O O O O O O O O O O Hf O O Hf Hf O O O Hf Hf O O Hf O Hf Hf O Hf Hf Hf Hf O O Hf O Hf O O O O O O O O O O Hf O O O O Hf Hf Hf Hf O O O O Hf O Hf O O Hf O O O O Li Ca Li Li Li O O Li Ca O Li", "tags": "0100111100100001010001101111000100100000111011001000101111110001101011012121122222111221122212221112111211211122221211112111212221121222222121111111111111111", "positions_angstrom": [[7.958, 3.794, 7.767], [6.259, 8.661, 10.142], [5.118, 6.359, 5.467], [9.864, 5.05, 6.216], [2.843, 9.638, 9.744], [0.772, 2.806, 9.858], [3.066, 4.649, 11.13], [7.041, 10.163, 12.242], [9.252, 0.925, 7.918], [0.346, 1.408, 5.785], [4.627, 4.373, 11.697], [6.62, 9.999, 7.781], [1.799, 3.466, 8.729], [5.679, 4.941, 7.556], [5.818, 0.955, 5.608], [1.631, 7.421, 11.444], [1.825, 1.175, 6.463], [6.297, 8.828, 11.763], [1.164, 7.209, 6.674], [4.845, 2.131, 6.159], [5.746, 4.946, 5.923], [6.205, 3.558, 9.791], [6.517, 2.285, 11.918], [1.703, 10.051, 6.468], [0.981, 1.344, 10.553], [3.165, 9.573, 14.458], [7.993, 6.297, 11.862], [7.18, 4.869, 11.864], [5.318, 7.782, 7.796], [0.31, 5.913, 7.248], [3.46, 8.271, 6.122], [2.06, 4.009, 12.145], [8.858, 8.914, 8.947], [5.643, 9.071, 8.73], [2.52, 8.785, 11.063], [2.117, 8.838, 8.547], [7.311, 4.863, 5.458], [4.976, 3.59, 5.407], [1.847, 2.175, 7.751], [2.095, 8.552, 6.949], [9.503, 7.502, 9.54], [1.083, 7.279, 12.942], [7.887, 0.794, 10.113], [9.296, 1.217, 6.289], [0.267, 0.4, 14.429], [3.125, 3.842, 9.61], [4.357, 10.012, 9.048], [9.771, 6.56, 8.273], [8.369, 6.69, 10.35], [6.4, 3.652, 8.24], [5.002, 7.804, 6.196], [8.697, 2.614, 5.713], [0.332, 7.593, 10.437], [8.28, 0.032, 5.739], [10.423, 0.215, 10.1], [8.963, 1.301, 12.5], [4.802, 9.014, 12.302], [9.049, 0.035, 9.244], [7.604, 1.063, 11.71], [9.235, 5.94, 12.809], [6.719, 10.214, 6.144], [3.318, 1.574, 5.885], [5.481, 2.404, 7.669], [0.998, 1.483, 12.159], [10.325, 1.51, 13.362], [8.514, 4.124, 6.27], [2.447, 0.714, 10.055], [6.064, 8.851, 5.519], [6.117, 3.776, 11.379], [7.044, 7.524, 12.364], [1.253, 4.799, 7.98], [4.344, 8.63, 13.82], [6.338, 2.361, 20.77], [5.591, 9.512, 18.155], [7.803, 2.358, 22.162], [0.923, 3.765, 16.57], [8.791, 8.034, 15.011], [1.085, 5.861, 20.773], [1.086, 9.365, 20.769], [1.088, 2.364, 20.779], [9.061, 9.374, 20.572], [3.85, 7.615, 22.528], [5.058, 0.756, 19.041], [2.262, 1.54, 17.21], [9.272, 5.299, 15.418], [6.656, 4.106, 22.592], [3.813, 9.375, 20.573], [9.202, 3.371, 15.891], [4.987, 2.705, 16.818], [3.848, 4.113, 22.539], [5.226, 7.609, 21.063], [7.808, 5.858, 22.161], [7.128, 0.586, 17.746], [1.411, 7.614, 22.582], [9.064, 2.362, 20.58], [5.22, 0.611, 21.062], [3.013, 3.26, 16.178], [5.651, 8.78, 14.8], [1.142, 9.377, 16.777], [10.47, 0.614, 21.064], [3.74, 9.411, 17.413], [4.454, 5.89, 18.478], [1.866, 9.082, 18.581], [6.661, 7.609, 22.588], [1.968, 0.276, 15.512], [1.138, 5.748, 17.888], [7.808, 9.362, 22.158], [0.671, 2.291, 18.21], [0.463, 0.383, 18.969], [0.382, 7.63, 18.862], [2.558, 5.861, 22.158], [6.335, 9.36, 20.773], [2.556, 2.362, 22.167], [9.095, 4.113, 22.536], [3.824, 7.136, 13.921], [1.404, 0.611, 22.591], [7.568, 3.718, 17.367], [2.638, 6.209, 10.899], [5.274, 7.673, 19.022], [2.935, 4.718, 17.746], [9.095, 0.61, 22.537], [2.646, 1.97, 14.693], [2.715, 7.126, 18.203], [6.925, 7.5, 15.562], [6.652, 0.611, 22.588], [7.145, 8.507, 17.262], [3.846, 0.614, 22.535], [1.407, 4.115, 22.593], [10.473, 7.614, 21.06], [6.24, 2.275, 18.299], [10.202, 6.81, 14.521], [10.472, 4.11, 21.068], [5.629, 6.096, 16.839], [9.062, 5.864, 20.576], [9.1, 7.615, 22.529], [3.815, 5.859, 20.576], [2.557, 9.366, 22.157], [3.813, 2.366, 20.581], [5.22, 4.107, 21.067], [4.223, 4.318, 14.982], [6.337, 5.857, 20.776], [6.092, 4.264, 15.8], [7.509, 3.218, 14.812], [9.702, 1.761, 17.047], [5.483, 4.214, 19.016], [1.021, 6.56, 16.042], [2.522, 2.502, 13.016], [9.072, 9.97, 17.641], [7.736, 5.167, 19.063], [4.713, 5.596, 13.712], [8.022, 4.738, 13.843], [6.592, 5.774, 14.505], [0.167, 4.195, 18.938], [4.22, 1.617, 9.201], [2.98, 7.642, 15.954], [10.199, 2.979, 14.007], [0.33, 4.296, 12.726]]}, "structure_after_r2SCAN": {"cell_angstrom": [10.5, 10.5, 28.0], "elements": "O O O O Si O Si O O O O O Si O O Si Si Si O Si Si O O O Si O Si O O Si O O O Si O O O O O Si Si O O Si O O O O O Si Si O O O O O O Si Si O Si O O O Si Si O O Si O O Si O Hf Hf O O O O O O O O O O O O Hf O O Hf Hf O O O Hf Hf O O Hf O Hf Hf O Hf Hf Hf Hf O O Hf O Hf O O O O O O O O O O Hf O O O O Hf Hf Hf Hf O O O O Hf O Hf O O Hf O O O O Li Ca Li Li Li O O Li Ca O Li", "tags": "0100111100100001010001101111000100100000111011001000101111110001101011012121122222111221122212221112111211211122221211112111212221121222222121111111111111111", "positions_angstrom": [[7.958, 3.794, 7.767], [6.274, 8.662, 10.131], [5.118, 6.359, 5.467], [9.864, 5.05, 6.216], [2.849, 9.641, 9.746], [0.769, 2.8, 9.841], [3.096, 4.656, 11.107], [7.136, 10.113, 12.224], [9.252, 0.925, 7.918], [0.346, 1.408, 5.785], [4.649, 4.34, 11.656], [6.62, 9.999, 7.781], [1.799, 3.466, 8.729], [5.679, 4.941, 7.556], [5.818, 0.955, 5.608], [1.665, 7.409, 11.429], [1.825, 1.175, 6.463], [6.339, 8.799, 11.763], [1.164, 7.209, 6.674], [4.845, 2.131, 6.159], [5.746, 4.946, 5.923], [6.207, 3.514, 9.781], [6.53, 2.242, 11.902], [1.703, 10.051, 6.468], [1.001, 1.341, 10.541], [3.256, 9.53, 14.462], [8.03, 6.254, 11.879], [7.221, 4.828, 11.804], [5.318, 7.782, 7.796], [0.31, 5.913, 7.248], [3.46, 8.271, 6.122], [2.07, 4.014, 12.092], [8.858, 8.914, 8.947], [5.643, 9.071, 8.73], [2.54, 8.786, 11.058], [2.117, 8.838, 8.547], [7.311, 4.863, 5.458], [4.976, 3.59, 5.407], [1.847, 2.175, 7.751], [2.095, 8.552, 6.949], [9.516, 7.5, 9.552], [1.127, 7.238, 12.915], [7.912, 0.798, 10.109], [9.296, 1.217, 6.289], [0.315, 0.32, 14.372], [3.139, 3.836, 9.581], [4.357, 10.012, 9.048], [9.771, 6.56, 8.273], [8.404, 6.676, 10.363], [6.4, 3.652, 8.24], [5.002, 7.804, 6.196], [8.697, 2.614, 5.713], [0.368, 7.598, 10.409], [8.28, 0.032, 5.739], [10.458, 0.204, 10.067], [9.025, 1.308, 12.464], [4.851, 9.018, 12.3], [9.063, 0.03, 9.25], [7.648, 1.04, 11.722], [9.29, 5.88, 12.789], [6.719, 10.214, 6.144], [3.318, 1.574, 5.885], [5.481, 2.404, 7.669], [1.053, 1.462, 12.137], [10.39, 1.476, 13.352], [8.514, 4.124, 6.27], [2.467, 0.724, 10.029], [6.064, 8.851, 5.519], [6.141, 3.739, 11.377], [7.064, 7.479, 12.344], [1.253, 4.799, 7.98], [4.423, 8.584, 13.822], [6.492, 2.247, 20.731], [5.724, 9.403, 18.155], [7.957, 2.245, 22.123], [1.035, 3.679, 16.537], [8.875, 7.96, 14.977], [1.239, 5.748, 20.734], [1.24, 9.252, 20.73], [1.242, 2.251, 20.74], [9.215, 9.261, 20.533], [4.003, 7.501, 22.489], [5.186, 0.656, 18.999], [2.401, 1.45, 17.167], [9.348, 5.234, 15.413], [6.809, 3.993, 22.553], [3.966, 9.262, 20.534], [9.319, 3.292, 15.922], [5.116, 2.607, 16.78], [4.002, 3.999, 22.5], [5.379, 7.496, 21.024], [7.962, 5.744, 22.122], [7.273, 0.496, 17.734], [1.564, 7.5, 22.542], [9.218, 2.248, 20.541], [5.373, 0.498, 21.023], [3.15, 3.168, 16.156], [5.75, 8.679, 14.774], [1.281, 9.283, 16.738], [10.623, 0.5, 21.025], [3.878, 9.291, 17.413], [4.587, 5.788, 18.448], [1.993, 8.986, 18.567], [6.815, 7.495, 22.549], [2.025, 0.227, 15.485], [1.265, 5.659, 17.872], [7.962, 9.249, 22.119], [0.815, 2.187, 18.194], [0.628, 0.269, 18.924], [0.517, 7.525, 18.817], [2.712, 5.748, 22.119], [6.489, 9.247, 20.734], [2.71, 2.249, 22.128], [9.249, 3.999, 22.496], [3.887, 7.093, 13.876], [1.558, 0.498, 22.552], [7.714, 3.613, 17.33], [2.68, 6.214, 10.839], [5.417, 7.552, 18.981], [3.069, 4.626, 17.688], [9.249, 0.497, 22.498], [2.698, 1.913, 14.649], [2.844, 7.022, 18.169], [7.018, 7.392, 15.56], [6.806, 0.498, 22.548], [7.271, 8.416, 17.23], [4.0, 0.5, 22.496], [1.561, 4.002, 22.554], [10.627, 7.5, 21.021], [6.357, 2.164, 18.289], [10.282, 6.739, 14.543], [10.626, 3.997, 21.028], [5.806, 5.977, 16.814], [9.216, 5.75, 20.537], [9.254, 7.502, 22.49], [3.969, 5.745, 20.537], [2.711, 9.252, 22.118], [3.967, 2.252, 20.542], [5.374, 3.994, 21.028], [4.35, 4.212, 14.93], [6.49, 5.743, 20.737], [6.217, 4.152, 15.769], [7.652, 3.121, 14.783], [9.867, 1.645, 17.004], [5.622, 4.109, 18.968], [1.114, 6.484, 16.025], [2.557, 2.542, 13.021], [9.202, 9.869, 17.618], [7.855, 5.086, 19.054], [4.822, 5.569, 13.762], [8.154, 4.659, 13.858], [6.696, 5.678, 14.448], [0.306, 4.087, 18.899], [4.252, 1.65, 9.317], [3.049, 7.599, 15.945], [10.308, 2.94, 13.992], [0.345, 4.289, 12.719]]}, "run_times": ["melt and quench of 2 cells with the learned potential PET-MAD, 64 runs (157 atoms): 1,968 to 5,883 s each on 4 vCPUs (AMD EPYC, Intel Xeon).", "r²SCAN relaxation, 127 runs (157 atoms): 94 to 970 s each on 16 vCPUs (AMD EPYC, Intel Xeon).", "HSE06 single point, 4 runs (157 atoms): 369 to 795 s each on 16 vCPUs (AMD EPYC, Intel Xeon)."]}